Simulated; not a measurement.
{"formula": "CaLa3Fe", "space_group": "Pm-3m", "property": "optical response and colour of a metal", "method": {"name": "r²SCAN", "program": "dft", "known_error": "In our tests on 21 metals, its reflectance near 633 nm missed the measured one by 4 percentage points in the median, but by 19 to 28 in copper, TiN and AuAl₂, and in an earlier test by 38 in VN."}, "notes": ["The spectrum is that of independent particles, without local fields or spin–orbit coupling. The free electrons' damping isn't calculated, but taken as 0.1 eV. The transitions between bands are smeared by 0.1 eV, and their lifetimes, which would smooth peaks and dips, are left out.", "A reflectance is a flat surface's at normal incidence, and the colour is that of its mirror reflection in daylight. They and ε are means over polarisations. The film is free-standing and has that mean ε, and the sunlight is AM1.5G. The sphere is far smaller than the wavelength, and a value for a range is a mean over photon energy.", "These are the figures of the magnetic order that is given, and can change much with that order. The plasma energy and colour can be far off if the moments are false. r²SCAN misplaces the f levels of La, so the transitions from or to them are unreliable.", "The lowest plasmon is taken as the first energy at which ε₁ rises through zero with an ε₂ under 2, or under 5 if that zero is sharp. The strongest peak of energy loss can lie far higher. Over 8 eV ε₁ often grazes zero, so the plasmon can be many eV wide, and another zero could have counted. Its energy hasn't been tested against measurement.", "The remaining notes are on the crystal's structure and ground state.", "r²SCAN puts the magnetic metals Cr, Fe and Co too low in energy beside many of their compounds, so one that has been made can seem unstable, most of all where that element is among its competing phases.", "r²SCAN can give a metal moments that are too large, or that the real one lacks, and can choose the wrong order."], "structure": {"cell": {"a": 5.58}, "sites": [["Ca", "1a", 0, 0, 0], ["La", "3c", 0, 0.5, 0.5], ["Fe", "1b", 0.5, 0.5, 0.5]], "relaxed_in": "r²SCAN", "starting_structure": "a calculated one from the Alexandria database"}, "values": {"unscreened_plasma_energy_of_free_electrons_eV": 2.32, "lowest_plasmon_eV": 9.69, "interband_onset_eV": null, "reflectance_percent": {"450 nm": 55, "550 nm": 59, "633 nm": 59, "650 nm": 58}, "permittivity_at_633_nm": {"ε1": -4.9, "ε2": 20}, "interband_ε2": {"0.5 eV": 92, "0.75 eV": 49, "1 eV": 34, "1.25 eV": 26, "1.5 eV": 20, "2 eV": 19, "3 eV": 11, "5 eV": 3.1}, "plasmonic_quality_−ε1/ε2_at_633_nm": 0.24, "colour_CIELAB": {"L*": 81, "a*": -1, "b*": 3, "C*": 4}, "sunlight_absorbed_by_an_opaque_piece_percent": 39, "daylight_through_a_10_nm_film_percent": 26, "absorption_of_a_small_sphere_in_water_um2_per_um3": {"400 to 700 nm": 19, "700 to 1350 nm": 6.1}, "mean_interband_ε2_from_800_to_2500_nm": 40}, "ground_state": {"method": "r²SCAN", "program": "dft", "energy_above_hull_meV_per_atom": 162, "magnetic_order": "antiferromagnetic"}, "notes_on_the_results": {"notes": ["With the transitions between bands, the lowest plasmon lies at 9.69 eV, where the mean ε₁ rises through zero and ε₂, with the free electrons' part, is 0.47.", "Up to 8 eV, the mean ε₂ of the transitions between bands has a local peak of 3.2 at 6.3 eV. It is already over 1 at 0.3 eV, the lowest energy that is looked at, so no onset is given. A clear window, in which it stays under 1 just above the plasmon, is looked for only where the plasmon lies under 5 eV.", "The absorption of a small sphere of it in water has no strong, clear peak between 0.5 and 5 eV, but rises to 155 μm² per μm³ by 5 eV. The sphere's plasmon needs ε₁ near −3.5 and a small ε₂."]}, "run_times": {"this_property": ["r²SCAN single point with independent-particle optics (10 atoms, 7×7×7 k-mesh, 245 bands, k·p interpolation between the k-points, spin-polarised): 3.2 min on 4 vCPUs (AMD EPYC)."]}}